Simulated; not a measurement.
{"formula": "BaV13O18", "space_group": "P1", "property": "orbital make-up of the electronic states", "method": {"name": "r²SCAN+U (U = 1 eV on V), with Löwdin's projections of the states", "program": "our DFT code", "known_error": "In our tests on eleven compounds of Cr to Ni, VASP's U, which acts on other orbitals than our DFT code's, gave the d states 1 to 9 points more of the valence edge, in one made the lowest empty state another band's, and moved the d states' centre up by up to 0.4 eV and the anion's p down by up to 0.6 in the five where those were compared, while another choice of orbitals often changes a share by 10 to 60% of itself."}, "notes": ["Our DFT code projects the states on free atoms' orbitals, made orthogonal by Löwdin's method, and our own script averages over energy, so counts and shares are approximate.", "A shell's centre is the mean energy of the middle 80% of its filled states, over all its element's atoms, and its marks are the means around their 10% and 90% points. Its count includes its share of the bonds, so a formally empty shell has one too.", "What a shell has below the lowest energy that is counted, as in the 2s bands of N, O and F, is left out, so its count can be short.", "Energies are from the valence-band top, and states are counted down to −12 eV, or −17 for Ba 5p. A shell may have gaps between its marks, so its centre is a mean and needn't be a level. Weight in a distant band can pull a mark far out, and the centre too.", "The U lowers the filled states of the shell that it acts on and raises the empty ones, so these figures depend on its size.", "The shares of the highest filled and the lowest empty state are means over any states that are degenerate with them. Those within 0.3 eV can differ, since a flatter band nearby can outweigh that state.", "The rest of the states lies in shells that aren't named, such as most elements' outer s, or in no orbital, as between the atoms. Most metals' empty p shells aren't projected on, so their neighbours' counts and shares take in part of that weight.", "The empty d shell of Ba is projected on for the shares, and not for the counts.", "The d shell of Ba is wide enough to take in part of the neighbours' states, so its weight in the filled states can be too high.", "These states are calculated without spin–orbit coupling, which would split Ba 5p.", "The remaining notes are on the crystal's structure and ground state.", "In our tests on oxides, the gap in r²SCAN with a U missed measured ones by 0.5 eV on average, and was about as often too wide as too narrow.", "r²SCAN+U can choose the wrong magnetic order, or give one to a crystal that really has none.", "With a U, an order of the d orbitals can distort a crystal far more than it really does."], "caution": "The crystal's structure or ground state is in some doubt; see the notes after the results.", "values": {"filled_shells": {"Ba 5p": {"electrons_per_atom": 5.9, "centre_eV": -13.32, "lower_mark_eV": -13.4, "upper_mark_eV": -13.1}, "V 3d": {"electrons_per_atom": 3.3, "centre_eV": -2.44, "lower_mark_eV": -6.4, "upper_mark_eV": -0.3}, "O 2p": {"electrons_per_atom": 5.1, "centre_eV": -5.23, "lower_mark_eV": -6.8, "upper_mark_eV": -3.3}}, "shares_within_0.3_eV_of_the_valence_band_top_percent": {"V 3d": 83, "O 2p": 15, "the rest": 1}, "shares_within_0.3_eV_of_the_conduction_band_bottom_percent": {"V 3d": 87, "O 2p": 11, "the rest": 1}, "shares_of_the_highest_filled_state_percent": {"V 3d": 85, "O 2p": 14, "the rest": 1}, "shares_of_the_lowest_empty_state_percent": {"V 3d": 87, "O 2p": 11, "Ba 5d": 1, "the rest": 1}, "other_spins_edge_below_the_valence_band_top_eV": 0.18, "other_spins_edge_above_the_conduction_band_bottom_eV": 0.06, "top_and_bottom_have_opposite_spins": true}, "structure": {"cell": {"a": 7.205, "b": 7.786, "c": 7.819, "alpha": 110.62, "beta": 107.99, "gamma": 107.72}, "sites": [["Ba", "1a", 0, 0, 0], ["V", "1a", 0.0744, 0.5134, 0.1891], ["V", "1a", 0.1263, 0.19, 0.6779], ["V", "1a", 0.2405, 0.5766, 0.6335], ["V", "1a", 0.3342, 0.9506, 0.573], ["V", "1a", 0.4002, 0.6309, 0.0528], ["V", "1a", 0.4379, 0.3215, 0.5112], ["V", "1a", 0.4988, 0.0067, 0.9941], ["V", "1a", 0.5608, 0.6785, 0.4842], ["V", "1a", 0.6001, 0.3535, 0.9405], ["V", "1a", 0.6676, 0.0575, 0.4292], ["V", "1a", 0.7667, 0.4245, 0.3627], ["V", "1a", 0.8732, 0.802, 0.3085], ["V", "1a", 0.9227, 0.4863, 0.8046], ["O", "1a", 0.0508, 0.669, 0.4512], ["O", "1a", 0.114, 0.3774, 0.9379], ["O", "1a", 0.1626, 0.0625, 0.4214], ["O", "1a", 0.2259, 0.7314, 0.8948], ["O", "1a", 0.2605, 0.4352, 0.3748], ["O", "1a", 0.3096, 0.0967, 0.835], ["O", "1a", 0.3832, 0.7844, 0.3257], ["O", "1a", 0.4084, 0.4561, 0.7835], ["O", "1a", 0.499, 0.8293, 0.7221], ["O", "1a", 0.5027, 0.1727, 0.2737], ["O", "1a", 0.5881, 0.5374, 0.2092], ["O", "1a", 0.6195, 0.2157, 0.667], ["O", "1a", 0.665, 0.8994, 0.1631], ["O", "1a", 0.742, 0.5654, 0.6185], ["O", "1a", 0.7855, 0.2624, 0.1064], ["O", "1a", 0.8269, 0.9375, 0.566], ["O", "1a", 0.8819, 0.6208, 0.0478], ["O", "1a", 0.9561, 0.3322, 0.5469]], "relaxed_in": "r²SCAN+U (U = 1 eV on V)", "starting_structure": "a measured one from the Crystallography Open Database"}, "ground_state": {"method": "r²SCAN+U", "program": "our DFT code", "energy_above_hull_meV_per_atom": 2, "magnetic_order": "ferrimagnetic", "kind_of_order_is_decided_in_this_method": false}, "notes_on_the_results": {"notes": ["The highest energy at which Ba 5p holds most of the states is −13.26 eV, and the next band begins 5.50 eV above that.", "The remaining notes are on the crystal's structure and ground state.", "Its volume ends 7% larger than in the measured structure from which it began, which is beyond the usual error.", "The crystal's relaxation began in space group R-3 with 32 atoms in the primitive cell, and didn't keep that symmetry.", "The magnetic order is undecided, since the runs disagree on how the lowest states rank.", "The electrons with a U may settle in several states, and this is the lowest that a search found in this cell."]}, "run_times": {"this_property": ["Our DFT code, r²SCAN+U single point with density of states, 2 runs (32 atoms, 5×5×5 k-mesh, 9×9×9 k-mesh for the density of states, spin-polarised): 14 to 22 min each on 16 vCPUs (AMD EPYC).", "Of these, the runs added for the analysis of the shells used 3.6 vCPU-hours.", "Of these, the runs added for the analysis of the band edges used 5.8 vCPU-hours."]}}